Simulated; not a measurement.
{"formula": "MnAu2(CN)8·8H2O", "space_group": "P-1", "property": "relaxed structure and formation energy", "method": {"name": "r²SCAN+rVV10", "program": "dft", "known_error": "On molecular and organic crystals with hydrogen in our tests, none with a Hubbard U, it put 14 formation energies 0.1 eV per atom below their measured enthalpies, and made volumes 5% too small, on average. Its competing phases and elements may have used any of our builds. Put on one zero, their energies agreed within 0.13 meV per atom in nine of ten, but about one magnetic run in fifty ended in another state."}, "notes": ["The values with spin–orbit coupling rest on a further run, with no atom moved and the spins started along c. All the others leave it out.", "The hull is built from a list of measured and predicted phases of these elements, in the same method. Most of those were relaxed by a learned potential and then loosely by DFT, which in a few left the potential's cell as it was.", "In our tests the cohesive energies of 22 transition metals missed by 0.4 eV per atom on average, and a compound carries its elements' errors in proportion.", "The formation energy leaves out zero-point energy, which matters with so much hydrogen.", "A label such as Au1 counts that element's sites, in the structure's order.", "Our list of phases has no other structure of this formula, so none was compared.", "Without a U, the gap in r²SCAN+rVV10 of a compound with moments on an open d shell can be several times too narrow.", "r²SCAN+rVV10 can choose the wrong magnetic order, or give one to a crystal that really has none."], "caution": "Some of these results are doubtful; see the notes after them.", "values": {"formation_energy_eV_per_atom": -0.391, "energy_above_hull_meV_per_atom": 299, "cohesive_energy_eV_per_atom": 4.37, "band_gap_eV": 1.73, "gap_is_direct": false, "least_direct_gap_eV": 1.74, "density_g_per_cm3": 2.57, "volume_Å3_per_atom": 12.04, "magnetic_order": "ferromagnetic", "kind_of_order_is_decided_in_this_method": false, "net_moment_μB_per_formula_unit": 5.0, "formation_energy_with_spin_orbit_eV_per_atom": -0.395, "band_gap_with_spin_orbit_eV": 1.74, "dimensions_of_bonding": 1, "is_polar": false, "nearest_neighbours_Å": {"O–H": 0.97, "C–N": 1.15, "Au–C": 1.99, "Mn–O": 2.14}, "neighbours": {"Mn": "4 O (2 at 2.14 and 2 at 2.19 Å) and 2 N at 2.19 Å [MnO₄N₂ octahedron]", "Au1 and Au2": "4 C at 1.99 to 2.00 Å [AuC₄ square]", "C1, C2, C3 and C4": "1 N at 1.15 to 1.16 Å and 1 Au at 1.99 to 2.00 Å (N–C–Au 178 to 179°)", "O1 and O2": "2 H at 0.97 to 0.99 Å (104 to 109° apart) and 1 Mn at 2.14 to 2.19 Å", "O3 and O4": "2 H at 0.97 to 0.99 Å (105 to 110° apart)", "N1, N2 and N4": "1 C at 1.15 to 1.16 Å", "N3": "1 C at 1.15 Å and 1 Mn at 2.19 Å (C–N–Mn 170°)", "H1": "1 O at 0.99 Å, facing 1 N at 1.74 Å (O–H···N 177°)", "H2, H5 and H8": "1 O at 0.99 Å, facing 1 O at 1.71 to 1.74 Å (O–H···O 155 to 171°)", "H3 and H7": "1 O at 0.97 Å, facing 1 N at 1.89 to 1.90 Å (O–H···N 161 to 162°)", "H4 and H6": "1 O at 0.98 to 0.99 Å, facing 1 O at 1.77 to 1.80 Å (O–H···O 162 to 173°)"}, "lowest_mixture_of_other_formulas": [{"formula": "NH4CH2O2N", "space_group": "Ibam", "share_of_atoms": 0.682, "formation_energy_eV_per_atom": -0.731, "structure_is_from": "the Materials Project"}, {"formula": "C", "share_of_atoms": 0.105}, {"formula": "MnCO3", "space_group": "R-3c", "share_of_atoms": 0.093, "formation_energy_eV_per_atom": -1.782, "structure_is_from": "the Materials Project"}, {"formula": "N2", "space_group": "P4_2/mnm", "share_of_atoms": 0.062, "formation_energy_eV_per_atom": -0.047, "structure_is_from": "the Materials Project"}, {"formula": "Au", "share_of_atoms": 0.046}, {"formula": "Mn3O4", "space_group": "I4_1/amd", "share_of_atoms": 0.011, "formation_energy_eV_per_atom": -2.125}], "energy_above_that_mixture_meV_per_atom": 299}, "measured": ["Measured at 293 K: a = 6.682 Å, b = 8.584 Å, c = 10.192 Å, α = 93.06°, β = 104.63° and γ = 99.90° (Geisheimer et al., Dalton transactions, 2011; COD 7015978). The relaxed volume is 6.6% smaller. In the measured cell, the relaxed fractional coordinates put every atom but H within 0.21 Å of its measured place, and every H within 0.51 Å. A measured place of H is often rough, above all where it was found with X-rays, which hardly see H and put it too near the atom that it is bonded to. One C atom's nearest N in the measured crystal lies at 1.13 Å, and in the relaxed one those two lie 1.16 Å apart. Either the calculation or the measurement may be at fault, since published coordinates are often much less sure than the cell.", "Measured: volume 12.89 Å³/atom (293 K, diffraction)."], "structure": {"cell": {"a": 6.407, "b": 8.312, "c": 10.249, "alpha": 93.72, "beta": 104.51, "gamma": 99.55}, "sites": [["Mn", "1a", 0, 0, 0], ["Au", "1f", 0.5, 0, 0.5], ["Au", "1g", 0, 0.5, 0.5], ["C", "2i", -0.0062, 0.5752, 0.3187], ["C", "2i", 0.0985, 0.7299, 0.5891], ["C", "2i", 0.3273, 0.0077, 0.3102], ["C", "2i", 0.4518, 0.2236, 0.5525], ["O", "2i", 0.0182, 0.2654, 0.0304], ["O", "2i", 0.267, 0.0325, 0.9073], ["O", "2i", 0.4015, 0.4519, 0.163], ["O", "2i", 0.4116, 0.7017, 1.0005], ["N", "2i", -0.0156, 0.6155, 0.2121], ["N", "2i", 0.1561, 0.8627, 0.6422], ["N", "2i", 0.2313, 0.0128, 0.1997], ["N", "2i", 0.427, 0.3536, 0.5842], ["H", "2i", 0.0207, 0.3113, 0.9441], ["H", "2i", 0.1479, 0.3315, 0.0973], ["H", "2i", 0.2436, 0.9958, 0.8118], ["H", "2i", 0.2618, 0.7226, 0.9729], ["H", "2i", 0.3928, 0.1251, 0.9355], ["H", "2i", 0.4058, 0.6181, 0.0641], ["H", "2i", 0.473, 0.497, 0.2566], ["H", "2i", 0.4997, 0.3931, 0.1265]], "relaxed_in": "r²SCAN+rVV10", "before_relaxation": {"source": "a calculated one from the Materials Cloud three-dimensional crystals database, as copied in the data set Massive Atomic Diversity", "space_group": "P-1", "cell": {"a": 6.517, "b": 8.351, "c": 10.283, "alpha": 94.66, "beta": 105.75, "gamma": 100.95}, "sites": [["Mn", "1a", 0, 0, 0], ["Au", "1f", 0.5, 0, 0.5], ["Au", "1g", 0, 0.5, 0.5], ["C", "2i", 0.0023, 0.5815, 0.3245], ["C", "2i", 0.1103, 0.7271, 0.5991], ["C", "2i", 0.3235, 0.015, 0.3125], ["C", "2i", 0.4551, 0.2186, 0.5633], ["O", "2i", 0.0077, 0.2662, 0.0228], ["O", "2i", 0.2644, 0.0421, 0.915], ["O", "2i", 0.3979, 0.4553, 0.1483], ["O", "2i", 0.4038, 0.697, 0.9945], ["N", "2i", 0.0015, 0.6274, 0.2208], ["N", "2i", 0.1766, 0.8596, 0.6592], ["N", "2i", 0.2234, 0.0259, 0.2025], ["N", "2i", 0.4315, 0.3473, 0.6008], ["H", "2i", 0.003, 0.3038, 0.9316], ["H", "2i", 0.1482, 0.3371, 0.0863], ["H", "2i", 0.2459, 0.993, 0.8205], ["H", "2i", 0.2524, 0.717, 0.9703], ["H", "2i", 0.3972, 0.1359, 0.9453], ["H", "2i", 0.4015, 0.6115, 0.0586], ["H", "2i", 0.4682, 0.5064, 0.2448], ["H", "2i", 0.4983, 0.3943, 0.1147]]}}, "notes_on_the_results": {"notes": ["DFT reaches this structure both by itself and after a learned potential has taken the relaxation's first steps. No distortion of lower symmetry was looked for, except any that an order of spins or orbitals brings, so the crystal may be unstable against one.", "Another state ties with parallel spins, which are shown by convention.", "The lowest orders that were compared lie within 1 meV per magnetic atom of each other, so in this method the crystal would order only below about 10 K, if at all, unless other pairs of spins couple more strongly.", "The strongest bonds, judged by their lengths, form chains and separate AuC₄N₄ and H₂O groups, and the shortest contact between those is O–H at 1.71 Å. Between atoms other than H it is O–O at 2.66 Å.", "The formation energy is relative to antiferromagnetic δ-Mn (lower in r²SCAN+rVV10 than its usual form), fcc Au, graphite, O₂ molecules, N₂ molecules and H₂ molecules.", "The magnetic order is undecided, since the lowest states are too close to rank with confidence.", "The band gap is indirect, from the zone-boundary point k = (0.5, −0.5, 0) to the zone-boundary point k = (0.5, 0, 0). Both edges of the gap belong to the majority spin. The least direct gap within one spin lies at the zone-boundary point k = (0.5, 0, 0). Here k is in the reciprocal axes of the conventional cell."]}, "run_times": {"relaxation_and_ground_state": ["The learned potential PET-OMat, first guess at the structure, which DFT may not use (43 atoms): 18 s on 4 vCPUs (AMD EPYC).", "r²SCAN+rVV10 single point, 18 runs (spin-polarised): from 7 s (43 atoms, 24 k-points, light settings) to 79 s (43 atoms, 96 k-points) on 16 vCPUs (AMD EPYC), summing to 6.3 min.", "r²SCAN+rVV10 relaxation, 5 runs (spin-polarised): from 17 s (43 atoms, 12 k-points, 5 steps) to 75 s (86 atoms, 48 k-points, 2 steps) on 16 vCPUs (AMD EPYC), summing to 3.5 min.", "r²SCAN+rVV10 single point with band energies, 3 runs (43 atoms, spin-polarised): from 16 s (12 k-points, bands at 18 k-points) to 70 s (96 k-points, bands at 66 k-points) on 16 vCPUs (AMD EPYC), summing to 2.1 min.", "r²SCAN+rVV10+SOC single point with band energies (43 atoms, 12 k-points, bands at 18 k-points): 45 s on 16 vCPUs (AMD EPYC).", "Together these used 3.4 vCPU-hours."]}}